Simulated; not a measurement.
{"formula": "La2ScZn", "space_group": "Imm2", "property": "relaxed structure and formation energy", "method": {"name": "r²SCAN", "program": "dft", "known_error": "On alloys and other crystals with few anions or none in our tests, it missed measured formation enthalpies by 0.05 eV per atom and volumes by 1.5% on average. Its competing phases and elements may have used any of our builds. Put on one zero, their energies agreed within 0.13 meV per atom in nine of ten, but about one magnetic run in fifty ended in another state."}, "notes": ["A learned potential took the relaxation's first steps, and DFT finished it. No distortion of lower symmetry was looked for, except any that an order of spins or orbitals brings, so the crystal may be unstable against one.", "The hull is built from a list of measured and predicted phases of these elements, in the same method. Most of those were relaxed by a learned potential and then loosely by DFT, which in a few left the potential's cell as it was.", "In our tests the cohesive energies of 22 transition metals missed by 0.4 eV per atom on average, and a compound carries its elements' errors in proportion.", "The states at the Fermi level are averaged over about 0.1 eV.", "A label such as La1 counts that element's sites, in the structure's order.", "The formation energy is relative to double hcp La, hcp Sc (ferromagnetic in r²SCAN, unlike the real metal; the moments lower that metal by about 40 meV per Sc atom) and hcp Zn.", "Our list of phases has no other structure of this formula, so none was compared."], "caution": "Some of these results are doubtful; see the notes after them.", "structure": {"cell": {"a": 3.689, "b": 5.436, "c": 11.29}, "sites": [["La", "2a", 0, 0, 0], ["La", "2b", 0, 0.5, 0.2077], ["Sc", "2a", 0, 0, 0.4221], ["Zn", "2b", 0, 0.5, 0.7378]], "relaxed_in": "r²SCAN", "before_relaxation": {"source": "a calculated one from the Alexandria database", "space_group": "Imm2", "cell": {"a": 3.689, "b": 5.444, "c": 11.251}, "sites": [["La", "2a", 0, 0, 0], ["La", "2b", 0, 0.5, 0.2117], ["Sc", "2a", 0, 0, 0.4273], ["Zn", "2b", 0, 0.5, 0.7378]]}}, "values": {"formation_energy_eV_per_atom": -0.148, "energy_above_hull_meV_per_atom": 56, "cohesive_energy_eV_per_atom": 3.49, "band_gap_eV": 0.0, "states_at_fermi_level_per_eV_per_atom": 1.05, "unenhanced_sommerfeld_coefficient_mJ_per_K2_per_mol_of_atoms": 2.48, "density_g_per_cm3": 5.69, "volume_Å3_per_atom": 28.3, "magnetic_order": "antiferromagnetic", "kind_of_order_is_decided_in_this_method": false, "net_moment_μB_per_formula_unit": 0.0, "dimensions_of_bonding": 3, "is_polar": true, "nearest_neighbours_Å": {"Sc–Zn": 2.78, "La–Zn": 3.26}, "neighbours": {"La1": "2 Zn at 3.26 Å, 4 Sc at 3.40 Å and 6 La (2 at 3.59, 2 at 3.69 and 2 at 3.78 Å)", "La2": "4 Zn at 3.30 Å, 6 La (2 at 3.59, 2 at 3.69 and 2 at 3.78 Å) and 4 Sc (2 at 3.64 and 2 at 3.72 Å)", "Sc": "2 Zn at 2.78 Å (83° apart), 8 La (4 at 3.40, 2 at 3.64 and 2 at 3.72 Å) and 2 Sc at 3.69 Å [distorted anticuboctahedron]", "Zn": "2 Sc at 2.78 Å (83° apart) and 6 La (2 at 3.26 and 4 at 3.30 Å)"}, "shortest_distances_of_other_pairs_Å": {"Zn–Zn": 3.69}, "lowest_mixture_of_other_formulas": [{"formula": "ScZn", "space_group": "Pm-3m", "share_of_atoms": 0.5, "formation_energy_eV_per_atom": -0.407, "structure_is_from": "the Materials Project"}, {"formula": "La", "share_of_atoms": 0.5}], "energy_above_that_mixture_meV_per_atom": 56}, "notes_on_the_results": {"notes": ["The magnetic order is undecided, since the lowest states are too close to rank with confidence. Only some starts reach its moments, and DFT often gives such a metal moments that the real one lacks, so this one's may not be real."]}, "run_times": {"relaxation_and_ground_state": ["The learned potential PET-MAD, first guess at the structure, which DFT may not use (4 atoms): 10 s on 4 vCPUs (AMD EPYC).", "r²SCAN single point, 13 runs: from 8 s (4 atoms, 400 k-points, light settings) to 46 s (8 atoms, 160 k-points, spin-polarised, light settings) on 4 vCPUs, summing to 4.7 min.", "r²SCAN single point, 5 runs (8 atoms, spin-polarised): from 15 s (216 k-points, light settings) to 1.9 min (972 k-points) on 16 vCPUs (AMD EPYC), summing to 3.2 min.", "r²SCAN relaxation (4 atoms, 320 k-points, 5 steps): 24 s on 4 vCPUs (AMD EPYC).", "r²SCAN relaxation, 2 runs (4 atoms, 5 steps): 22 s (2,000 k-points) and 25 s (1,944 k-points) on 16 vCPUs (AMD EPYC).", "r²SCAN single point with band energies (8 atoms, 972 k-points, bands at 282 k-points, spin-polarised): 2.1 min on 16 vCPUs (AMD EPYC).", "Together these used 2.0 vCPU-hours."]}}